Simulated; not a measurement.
{"formula": "Pd12Sn3Te", "space_group": "P4/mmm", "property": "plasma frequency and Fermi velocity", "method": {"name": "r²SCAN", "program": "The DFT code and BoltzTraP2 26.3.1", "known_error": "In our tests on 28 metals, its plasma frequencies missed the measured ones by 13% in the median and were mostly too high, most of all in the magnets Fe and FeSn, at 1.7 and 2.6 times the measured."}, "notes": ["BoltzTraP2 interpolated the bands from 540 irreducible k-points. The sums over the Fermi surface are at 300 K, without spin–orbit coupling. The plasma frequency is Drude's, unscreened. All electrons are taken to have one mean free path λ, which isn't calculated. Correlations that make electrons heavier are left out."], "values": {"plasma_frequency_eV": 2.95, "rms_fermi_velocity_1e5_m_per_s": 4.4, "resistivity_times_mean_free_path_1e-16_ohm_m2": 26.6, "lowest_plasma_frequency_eV": 2.29, "highest_plasma_frequency_eV": 3.23, "resistivity_times_mean_free_path_along_best_axis_1e-16_ohm_m2": 22.3, "resistivity_times_mean_free_path_along_worst_axis_1e-16_ohm_m2": 43.6}, "structure": {"cell": {"a": 4.02, "c": 16.051}, "sites": [["Pd", "1a", 0, 0, 0], ["Pd", "1b", 0, 0, 0.5], ["Pd", "2g", 0, 0, 0.2486], ["Pd", "4i", 0, 0.5, 0.1243], ["Pd", "4i", 0, 0.5, 0.3708], ["Sn", "1c", 0.5, 0.5, 0], ["Sn", "2h", 0.5, 0.5, 0.2473], ["Te", "1d", 0.5, 0.5, 0.5]], "relaxed_in": "r²SCAN", "starting_structure": "a calculated one from the Alexandria database"}, "ground_state": {"method": "r²SCAN", "program": "dft", "energy_above_hull_meV_per_atom": 30, "magnetic_order": "none"}, "notes_on_the_results": {"notes": ["The plasma frequency is 3.23 eV in the ab plane and 2.29 along c, with a root mean square of 2.95. On their own k-mesh, these sums have 0.28 states per eV and atom at the Fermi level.", "The resistivity times λ is 22.3 × 10⁻¹⁶ Ω m² in the ab plane and 43.6 along c, with a harmonic mean of 26.6."]}, "run_times": {"this_property": ["r²SCAN single point with band energies, 7 runs (16 atoms, 196 k-points): from 12 s (bands at 40 k-points) to 1.8 min (bands at 320 k-points) on 16 vCPUs (Intel Xeon), summing to 5.8 min.", "BoltzTraP2, band interpolation and Boltzmann transport, 4 runs (16 atoms, 13 bands): from 5 s (40 irreducible k-points) to 6 s (540 irreducible k-points) on 4 vCPUs (AMD EPYC), summing to 21 s.", "Together these used 94 vCPU-minutes."]}}